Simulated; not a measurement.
{"fragment": "AlCl3", "formula": "AlCl3", "covered_by": "N(CH3)2*, 6 in the cell, or 4.4 a nm²", "face": "γ-TiAl(110)", "about": "Part of a network of reactions for the thermal atomic layer deposition of TiAl on itself. The slab was cut from the crystal at rev-vdW-DF2's lattice (a = 2.808, c = 4.064 Å), and is 8.4 Å thick, with its lowest 57% of atoms held and Al outermost. Its indices are those of the usual four-atom cell, whose a is √2 times that one. In rev-vdW-DF2 it had the lowest surface energy, by only 1 to 3%, of 8 endings of 5 low-index faces that aren't polar, each in its smallest cell, at chemical potentials midway between those of the film's equilibria with its two neighbouring solids. In rev-vdW-DF2's tests of this slab with Cl, CO and an adatom, a finer k-mesh than the energies' moved an energy of adsorption by up to 0.02 eV (1.3%), a wider cell (where the site was the same) by 0.02 eV (1.4%), and more held layers by 0.09 eV (6.0%), where the percentages are of those energies' mean size. The film is taken to be this form of the crystal, though it may grow in another, or be amorphous. The clean slab has no moment in rev-vdW-DF2, but r²SCAN+rVV10 has a magnetic state that is 5 meV an atom lower, which isn't used.", "method": "Plane-wave PAW DFT in our DFT code. rev-vdW-DF2 made the structures and vibrations, from starts that learned potentials proposed, and r²SCAN+rVV10, optB88-vdW and RPBE are single points on those structures. optB88-vdW is close kin to rev-vdW-DF2, so their agreement shows little. RPBE has no dispersion, so it binds large fragments too weakly, to the slab and to each other. A star marks what is adsorbed. Energies are electronic, with no zero-point energy unless they say so. PET-MAD ran with D3 dispersion. The slab is Al48Ti36, with its lowest 48 atoms held, in a cell of 1.37 nm² by 27.5 Å, with a dipole correction. Its k-mesh is 2×2 shifted for structures and 3×3 for energies, which are extrapolated from a Gaussian smearing of 0.2 eV. Each energy had a search for lower electronic states. rev-vdW-DF2's also tested for a magnet, and the other methods have spin only where it found one. In a bond or a structure the slab's atoms are marked (s) and the layer's (l), and z is from the slab's highest atom under the layer alone. Atoms count as bonded within 1.22 times the sum of their covalent radii plus 0.1 Å, and hollows of different stacking aren't told apart. Wavenumbers are with the slab held still, so by the reduced mass the stretch of a bond to one of its atoms is too low, by up to about half where that atom is much the lighter. The layer is held still too, so the stretch of a heavy atom's bond to one of its light atoms can be several times too low. The layer's copies are spectators, and whatever the equation names is added to them. Every structure has that same count, which stay whole on the slab but are arranged anew, and its energy is taken against the layer alone, as its own search arranged it, which needn't be the lowest way. What is added can squeeze the spectators into the rest of a small cell, which can cost more than on a wide face at this coverage. Only a metal atom that is added, bare or in a complex, may bond to spectators, and not if one of its ligands is their like. Any other bond to one counts as another species, and so as another step. Whether such a layer would form, or last at a process's temperature, isn't tested here.", "the_layer_alone_in_rev-vdW-DF2": {"copies_by_their_bonds": {"N to 2 Al": 4, "N to 1 Al": 2}}, "known_errors": ["Against 9 binding energies of H, O and small molecules on Ru, Rh and Ir, derived from measurements, the mean absolute error was 0.33 eV (29% of the mean size) in rev-vdW-DF2, 0.49 (43%) in r²SCAN+rVV10, 0.33 (29%) in optB88-vdW and 0.29 (25%) in RPBE. In rev-vdW-DF2, all of them were too strong. RPBE's error is mostly that of NH₃ and two alkanes, which it binds too weakly or not at all. In rev-vdW-DF2, 7 differences between them of over 0.2 eV (0.61 on average) were 25% off, and 100% had the right sign. So rev-vdW-DF2 missed our pass mark (0.2 eV and 25%, with differences under 50% off and 85% right in sign). Trends between faces are barely tested. No measured case had a halogen, a precursor or a large ligand, or was on Mo or a compound.", "In all 26 whole reactions that were checked against tabulated enthalpies (of metal halides, carbonyls and RuO₄), all four methods put the way from the gaseous precursor to the film too far uphill, by a mean 1.6 to 1.9 eV a molecule (47% to 57% of the mean size). Their spread doesn't show this error, and how it's shared among the steps is unknown.", "That check is of clean faces. Among spectators only two values were checked, water's binding among O on Ru and CO's barrier to burning among O on Rh (with 0.44 of a layer, against the measured 0.5), and the mean absolute error was 0.18 eV (20% of the mean size) in rev-vdW-DF2, 0.33 (37%) in r²SCAN+rVV10, 0.18 (21%) in optB88-vdW and 0.27 (30%) in RPBE. These are too few for a pass.", "A lower arrangement may exist. A fragment that is no step's reactant has seldom had such a start.", "Of 161 random states and tops on covered faces, a search twice as long from another seed found one lower by over 0.1 eV for 29 (18%), by 1.12 eV at most, and only a higher one for 25. It found one for 1 of the 2 that had none.", "In 14 random cases with no spin in the narrower cells, VASP's r²SCAN+rVV10 gave the saddles' heights over their two ends within 0.008 eV of this program's on average (1.0% of their mean size), and 0.04 eV at worst."], "search": "The learned potential PET-MAD relaxed 56 starts, and then 80 changes to the lowest. The starts brought the free molecule down onto the layer or into a hole in it, or took its poses from the clean face, so a lower form may lie behind a barrier. Some were set aside, as one of the slab's atoms left its site (3 starts); a spectator broke up (1 start). Another learned potential relaxed the lowest again. DFT relaxed 6 of the proposed structures. The given state is from one that was taken from the path of a step.", "reaction": "AlCl3(g) → AlCl3*", "its_energy_eV": {"covered": {"rev-vdW-DF2": -0.96, "r²SCAN+rVV10": -1.11, "optB88-vdW": -1.16, "RPBE": 0.53, "range": "1.69 eV, 180% of their mean size (0.20 eV without RPBE)", "signs": "differ, but only by RPBE's"}, "clean": {"rev-vdW-DF2": -2.0, "r²SCAN+rVV10": -2.12, "optB88-vdW": -2.0, "RPBE": -1.22}}, "rise_from_the_clean_face_eV": {"rev-vdW-DF2": 1.04, "r²SCAN+rVV10": 1.02, "optB88-vdW": 0.84, "RPBE": 1.75, "range": "0.91 eV, 78% of their mean size (0.20 eV without RPBE)", "signs": "agree"}, "entrance": "PET-MAD pressed the molecule through the layer onto the slab and lifted it off in several ways, and DFT relaxed only the highest point of the lowest one or two, with the height of its centre held and springs that keep its bonds from stretching far, which can raise it. A point whose layer then moved by over 0.8 Å is passed over, so the easiest way in may be lower. It lay 5.1 Å from the slab, and at -0.03 eV against the free molecule in rev-vdW-DF2. So no clear barrier over the gas was seen, but the potential may hide one further in. The layer moved by up to 0.3 Å in that relaxation, so a point further in may lie higher.", "in_rev-vdW-DF2": {"bonded": "Cl to 1 Al; Al to a spectator's N", "bonded_on_the_clean_face": "Al to 4 Al and 1 Ti; Cl to 1 Al (×2)", "bonds_to_the_slab_Å": {"Cl3–Al(s)": [2.78]}, "own_bonds_Å": {"Al1–Cl2": 2.16, "Al1–Cl3": 2.18, "Al1–Cl4": 2.14}, "bader_charge_e": -0.08, "bader_charges_e": {"Al1": 2.39, "Cl2": -0.83, "Cl3": -0.84, "Cl4": -0.8}, "work_function_eV": {"the_layer_alone": 3.45, "with_it": 4.08}, "wavenumbers_cm-1": "43 63 91 119 125 136 164 175 266 437 458 507", "to_the_nearest_spectators_Å": ["Al1–N(l) 1.94", "Cl3–H(l) 2.73", "Cl2–H(l) 2.78"], "structure_Å": "Al1 0.00 0.00 3.07; Cl2 -1.40 -1.52 2.44; Cl3 -0.88 1.91 2.48; Cl4 0.16 0.05 5.20; Al(s) -1.18 2.13 -0.27; N(l) 1.72 -0.56 2.35; H(l) 0.87 3.79 1.56; H(l) -1.44 -4.30 2.31"}, "notes": ["AlCl3* is bound differently on the clean face (Al to 4 Al and 1 Ti; Cl to 1 Al (×2)), so the two faces' values are of unlike states."], "notes_on_the_results": {"doubts": ["AlCl3*, with the layer, moves an atom of the slab by about 1.01 Å, so it doesn't simply lie on the face as that was cut."]}, "run_times": ["a search for a fragment's layers with the learned potential PET-MAD (192 atoms): 5,707 s on 16 vCPUs (AMD EPYC).", "anneals by molecular dynamics, and relaxations with a learned potential, and not DFT (138 atoms): 104 s on one shared H100.", "relaxations with a learned potential, and not DFT, 2 runs (138 to 142 atoms): 1 to 2 s each on one shared H100.", "rev-vdW-DF2 relaxation of a slab in our DFT code, 11 runs (138 to 142 atoms): 102 to 298 s each on 16 vCPUs (AMD EPYC, Intel Xeon).", "rev-vdW-DF2 single point on a slab in our DFT code, with a search for lower electronic states, 4 runs (138 to 142 atoms): 43 to 949 s each on 16 vCPUs (AMD EPYC, Intel Xeon).", "a search for a fragment's poses with the learned potential PET-MAD (88 atoms): 583 s on 16 vCPUs (AMD EPYC).", "a search for a fragment's poses among spectators with the learned potential PET-MAD (142 atoms): 2,294 s on 16 vCPUs (Intel Xeon).", "r²SCAN+rVV10 single point on a slab in our DFT code, with a search for lower electronic states, 3 runs (138 to 142 atoms): 307 to 749 s each on 16 vCPUs (AMD EPYC, Intel Xeon).", "optB88-vdW single point on a slab in our DFT code, with a search for lower electronic states, 3 runs (138 to 142 atoms): 77 to 191 s each on 16 vCPUs (AMD EPYC, Intel Xeon).", "RPBE single point on a slab in our DFT code, with a search for lower electronic states, 3 runs (138 to 142 atoms): 61 to 119 s each on 16 vCPUs (AMD EPYC, Intel Xeon).", "rev-vdW-DF2 force constants of an adsorbate by finite differences in our DFT code (142 atoms): 351 s on 16 vCPUs (AMD EPYC).", "rev-vdW-DF2 relaxation with a molecule's height held in our DFT code, with the learned potential PET-MAD choosing the steps (142 atoms): 132 s on 16 vCPUs (AMD EPYC)."]}